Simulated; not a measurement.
{"formula": "Sc4Pd2Cu3", "space_group": "C2/m", "property": "electric field gradients and quadrupole couplings", "method": {"name": "r²SCAN", "program": "our DFT code", "known_error": "In our tests on 74 crystals, 83 quadrupole couplings of various elements lay typically 10% from the measured ones, and within 25% four times in five, though small ones can be far off."}, "notes": ["The gradients are for atoms at rest. Vzz is the tensor's principal value of largest size. A coupling is the size of eQVzz/h, for the isotope's tabulated quadrupole moment Q (Stone, IAEA, INDC(NDS)-0833, 2021). A site's number counts its element's sites in the structure's order.", "The gradient at Pd is what is left of large parts that cancel. In our repeats of gradients over 0.3 × 10²¹ V/m² that passed our other checks, our DFT code's and VASP's sizes differed by over a quarter at 3 of 36 sites of Pd and 12 of 55 of Pt."], "caution": "Some of these results are doubtful; see the notes after them.", "structure": {"cell": {"a": 8.505, "b": 4.344, "c": 8.306, "beta": 99.61}, "sites": [["Sc", "4i", 0.0542, 0, 0.3366], ["Sc", "4i", 0.348, 0, 0.1087], ["Pd", "4i", 0.2773, 0, 0.7561], ["Cu", "2a", 0, 0, 0], ["Cu", "4i", 0.3576, 0, 0.4535]], "relaxed_in": "r²SCAN", "starting_structure": "a calculated one from the Alexandria database"}, "values": {"sites": {"Sc1": {"Vzz_1e21_V_per_m2": 2.12, "asymmetry": 0.33, "isotope": "45Sc", "quadrupole_coupling_size_MHz": 11.3, "highest_NQR_line_MHz": 2.39}, "Sc2": {"Vzz_1e21_V_per_m2": 1.87, "asymmetry": 0.55, "isotope": "45Sc", "quadrupole_coupling_size_MHz": 9.94, "highest_NQR_line_MHz": 2.06}, "Pd": {"Vzz_1e21_V_per_m2": -7.24, "asymmetry": 0.29, "isotope": "105Pd", "quadrupole_coupling_size_MHz": 115, "highest_NQR_line_MHz": 34.1}, "Cu1": {"Vzz_1e21_V_per_m2": -1.27, "asymmetry": 0.97, "isotope": "63Cu", "quadrupole_coupling_size_MHz": 6.78, "highest_NQR_line_MHz": 3.88}, "Cu2": {"Vzz_1e21_V_per_m2": -1.42, "asymmetry": 0.0, "Vzz_axis": "at 78° to its shortest bond (to Cu)", "isotope": "63Cu", "quadrupole_coupling_size_MHz": 7.54, "highest_NQR_line_MHz": 3.77}}}, "ground_state": {"method": "r²SCAN", "program": "our DFT code", "energy_above_hull_meV_per_atom": 86, "magnetic_order": "none"}, "notes_on_the_results": {"notes": ["By Löwdin's projections, Cu1's d orbitals hold 9.70 electrons, and dxy + dx²−y² − (dxz + dyz)/2 − dz² is −0.01, with z along the axis of Vzz; Cu2's d orbitals hold 9.71 electrons, and dxy + dx²−y² − (dxz + dyz)/2 − dz² is −0.01, with z along the axis of Vzz. These counts move charge from anions to cations, so they compare only between sites with like neighbours, and to about 0.03 electron. A positive imbalance makes Vzz more positive, but uneven p orbitals, which aren't counted, often outweigh it.", "At Sc1, Sc2 and Pd, a coarser mesh of k-points may change the gradient by up to a quarter, or by 0.04 × 10²¹ V/m² where it is small.", "Where the asymmetry is near 1, Vzz's sign and axis say little."]}, "run_times": {"this_property": ["Our DFT code, r²SCAN single point with electric field gradients, 2 runs (9 atoms): 21 s (1,296 k-points) and 33 s (2,800 k-points) on 16 vCPUs (AMD EPYC).", "Our DFT code, r²SCAN single point (9 atoms, 576 k-points): 19 s on 16 vCPUs (AMD EPYC).", "Together these used 19 vCPU-minutes."]}}